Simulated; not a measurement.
{"formula": "MgAg2In", "space_group": "P6_3/mmc", "property": "plasma frequency and Fermi velocity", "method": {"name": "r²SCAN", "program": "The DFT code and BoltzTraP2 26.3.1", "known_error": "In our tests on 28 metals, its plasma frequencies missed the measured ones by 13% in the median and were mostly too high, most of all in the magnets Fe and FeSn, at 1.7 and 2.6 times the measured."}, "notes": ["BoltzTraP2 interpolated the bands from 120 irreducible k-points. The sums over the Fermi surface are at 300 K, without spin–orbit coupling. The plasma frequency is Drude's, unscreened. All electrons are taken to have one mean free path λ, which isn't calculated. Correlations that make electrons heavier are left out."], "values": {"plasma_frequency_eV": 6.71, "rms_fermi_velocity_1e5_m_per_s": 11.4, "resistivity_times_mean_free_path_1e-16_ohm_m2": 13.0, "lowest_plasma_frequency_eV": 5.15, "highest_plasma_frequency_eV": 7.37, "resistivity_times_mean_free_path_along_best_axis_1e-16_ohm_m2": 11.2, "resistivity_times_mean_free_path_along_worst_axis_1e-16_ohm_m2": 19.0}, "structure": {"cell": {"a": 4.662, "c": 8.542}, "sites": [["Mg", "2c", "1/3", "2/3", 0.25], ["Ag", "4f", "1/3", "2/3", 0.5883], ["In", "2a", 0, 0, 0]], "relaxed_in": "r²SCAN", "starting_structure": "a calculated one from the Open Quantum Materials Database"}, "ground_state": {"method": "r²SCAN", "program": "dft", "energy_above_hull_meV_per_atom": 27, "magnetic_order": "none"}, "notes_on_the_results": {"notes": ["The plasma frequency is 7.37 eV in the ab plane and 5.15 along c, with a root mean square of 6.71. On their own k-mesh, these sums have 0.27 states per eV and atom at the Fermi level.", "The resistivity times λ is 11.2 × 10⁻¹⁶ Ω m² in the ab plane and 19.0 along c, with a harmonic mean of 13.0.", "The remaining notes are on the crystal's structure and ground state.", "The crystal lies 27 meV per atom above another structure of this formula, one from the Materials Project in space group Fm-3m."]}, "run_times": {"this_property": ["r²SCAN single point with band energies, 2 runs (8 atoms, 405 k-points): 9 s (bands at 56 k-points) and 26 s (bands at 120 k-points) on 4 vCPUs (Intel Xeon).", "r²SCAN single point with band energies (8 atoms, 405 k-points, bands at 320 k-points): 19 s on 16 vCPUs (Intel Xeon).", "BoltzTraP2, band interpolation and Boltzmann transport, 2 runs (8 atoms, 6 bands): 10 s (56 irreducible k-points) and 10 s (120 irreducible k-points) on 4 vCPUs (AMD EPYC).", "Together these used 8.7 vCPU-minutes."]}}